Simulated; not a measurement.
{"material": "amorphous Hf₄₁Al₃₉Si₂₀ oxynitride with 45% N", "family": "amorphous high-κ oxides", "design": {"base": "Hf", "second": "Si", "second_percent": 20, "third": "Al", "third_percent": 39, "fourth": null, "fourth_percent": 0, "nitrogen": 45}, "nominal_atomic_percent": {"Al": 15.77, "Hf": 16.58, "N": 26.81, "O": 32.76, "Si": 8.09}, "method": "One cell of this glass, which learned potentials quenched from the melt and DFT then relaxed. One cell's values scatter about the glass's. Springs kept the hot anions from pairing. So fast a quench leaves more disorder than a real glass has, and the composition may really crystallise or unmix. VASP then calculated the cells in r²SCAN+rVV10 at one k-point, without spin. A cell counts as relaxed if no force is over 0.15 eV/Å. A learned potential proposes how the ions follow a strain or a field, and directions in which it slides are pinned. That can leave one cell's modulus a fifth too high. The moduli are Voigt's averages, an upper bound. Neighbours are counted within 1.32 times the cation's usual distance to its three nearest anions, and their means are over the cations. The mean bond length averages each kind of bond's median. The formation energy is from the elements' crystals and molecules, whose runs had their own cutoff and k-meshes, with no correction. The electrons' responses are plain r²SCAN's. The spectrum is of independent electrons on a finer mesh, with the empty bands raised by HSE06's shift. Tauc's line is fitted where α is 30,000 to 200,000 per cm, and no gap is given where it ends well below the cells' lowest transitions. The index is at 633 nm, from ε∞ in a finite field, with that spectrum's dispersion.", "check_against_measurements": {"summary": "Against measurements on dense films and bulk glasses of oxides and oxynitrides, this method's mean error, and its root-mean-square error in a change, were: density 1% low and 5% (45 cases); Young's modulus 18% low and 21% (29 cases); index 1% high and 3% (34 cases); dielectric constant κ 3% low and 37% (76 cases); Tauc gap 13% low and 23% (31 cases, and 1 with no value). Over amorphous materials of all sorts, they were 1% high and 2% for 50 bond lengths, and 1% high and 13% for 53 coordination numbers. No formation energy or thermal conductivity was compared.", "properties": {"density": {"bar": "met", "least_change_taken_as_resolved": "12%"}, "Young's modulus": {"bar": "missed, with an error in a change of 21% (23% among films), against a bar of 11% and 64% for predicting no change", "least_change_taken_as_resolved": "26%"}, "refractive index": {"bar": "missed, with an error in a change of 4.1% among films, against a bar of 3.5% and 19% for predicting no change", "least_change_taken_as_resolved": "7%"}, "dielectric constant κ": {"bar": "missed, with an error in a change of 37% (45% among films), against a bar of 15% and 90% for predicting no change", "least_change_taken_as_resolved": "57%"}, "Tauc gap": {"bar": "missed, with an error in a change of 23%, against a bar of 9% and 39% for predicting no change", "least_change_taken_as_resolved": "26%"}, "mean bond length": {"bar": "missed, with an error in a change of 2.7% among films, against a bar of 2% and 22% for predicting no change", "least_change_taken_as_resolved": "4%"}, "mean coordination number": {"bar": "missed, with an error in a change of 13% (15% among films), against a bar of 10% and 69% for predicting no change", "least_change_taken_as_resolved": "17%"}}}, "atoms_in_the_cell": {"Al": 15, "Hf": 17, "N": 27, "O": 32, "Si": 8}, "density_g_per_cm3": 6.279, "youngs_modulus_gpa": 163.961, "mean_coordination": 4.85, "mean_bond_length_angstrom": 1.968, "formation_energy_ev_per_atom": -2.43, "static_dielectric_constant": 13.882, "refractive_index": 2.102, "tauc_gap_ev": 3.826, "bulk_modulus_gpa": 139.798, "shear_modulus_gpa": 62.843, "electronic_dielectric_constant": 4.238, "hse06_gap_between_levels_at_gamma_ev": 3.472, "failures": [], "structure_from_the_learned_potential": {"cubic_cell_side_angstrom": 10.669, "positions_angstrom": {"Al": [[9.821, 2.721, 3.794], [8.577, 0.294, 2.603], [2.385, 5.746, 6.385], [1.679, 1.604, 4.489], [4.693, 9.678, 4.18], [4.049, 0.245, 1.201], [2.498, 5.356, 1.947], [6.615, 4.914, 9.984], [1.092, 8.876, 8.672], [7.872, 9.344, 7.005], [0.907, 10.28, 0.834], [1.489, 7.501, 0.574], [4.123, 3.348, 2.861], [4.91, 6.05, 4.09], [4.434, 1.718, 5.328]], "Hf": [[9.07, 2.965, 0.389], [7.321, 2.224, 8.124], [7.839, 4.773, 2.899], [8.998, 10.403, 10.109], [4.821, 7.713, 6.675], [1.01, 4.379, 9.527], [7.815, 4.755, 6.287], [3.699, 6.522, 9.682], [9.04, 6.834, 9.204], [7.208, 1.576, 5.169], [4.045, 3.065, 10.471], [6.444, 8.459, 10.13], [1.613, 1.313, 9.185], [4.77, 3.951, 7.837], [9.501, 8.386, 1.846], [0.354, 9.026, 5.213], [7.235, 7.802, 4.133]], "N": [[5.262, 7.791, 3.532], [5.636, 2.817, 6.245], [6.702, 8.199, 6.078], [6.75, 4.507, 8.118], [2.471, 8.406, 9.877], [1.934, 5.767, 0.043], [0.52, 2.713, 0.09], [8.963, 6.191, 7.187], [7.168, 3.98, 0.814], [7.782, 1.547, 1.624], [2.328, 0.887, 0.74], [4.802, 4.854, 10.085], [3.134, 10.66, 8.394], [2.824, 3.489, 1.539], [8.134, 8.875, 8.797], [3.523, 5.816, 7.808], [5.617, 0.566, 4.493], [2.728, 3.129, 8.998], [8.493, 1.621, 9.592], [9.86, 10.462, 1.413], [0.917, 6.746, 5.645], [0.35, 10.26, 9.618], [3.842, 9.26, 5.827], [4.853, 8.254, 8.66], [3.977, 9.699, 2.475], [0.75, 4.665, 7.243], [8.861, 3.124, 6.918]], "O": [[5.017, 1.797, 1.266], [9.484, 3.729, 2.338], [10.369, 7.753, 3.668], [3.32, 2.441, 4.11], [10.193, 7.457, 0.136], [3.838, 6.186, 5.421], [2.833, 1.094, 6.003], [7.442, 0.499, 6.915], [9.367, 9.274, 6.074], [8.14, 9.365, 3.306], [7.794, 9.136, 0.727], [0.972, 8.748, 1.669], [0.495, 1.991, 7.732], [4.81, 10.104, 10.459], [9.451, 5.425, 4.468], [1.096, 10.614, 4.441], [6.619, 5.655, 4.531], [2.925, 7.155, 1.927], [1.126, 5.495, 3.084], [5.049, 7.586, 0.721], [8.125, 6.738, 2.492], [7.23, 6.572, 10.068], [8.987, 1.143, 4.097], [8.081, 3.416, 4.471], [0.352, 7.262, 8.258], [5.455, 2.363, 9.092], [9.623, 4.79, 9.834], [0.365, 2.762, 5.211], [1.433, 9.417, 6.961], [0.839, 2.112, 2.883], [5.93, 3.322, 2.969], [4.021, 5.094, 2.994]], "Si": [[6.504, 2.54, 1.612], [3.781, 9.426, 9.35], [0.154, 6.215, 4.125], [10.613, 6.21, 6.991], [4.278, 8.085, 2.095], [2.877, 10.284, 6.75], [1.566, 2.341, 1.407], [10.555, 3.135, 6.786]]}}, "structure_relaxed_by_dft": {"cubic_cell_side_angstrom": 10.639, "positions_angstrom": {"Al": [[9.8, 2.708, 3.766], [8.543, 0.285, 2.583], [2.376, 5.721, 6.365], [1.68, 1.616, 4.471], [4.68, 9.637, 4.183], [4.035, 0.243, 1.209], [2.49, 5.34, 1.947], [6.592, 4.914, 9.965], [1.078, 8.839, 8.654], [7.829, 9.327, 6.997], [0.916, 10.232, 0.838], [1.482, 7.473, 0.583], [4.115, 3.34, 2.843], [4.907, 6.033, 4.072], [4.424, 1.725, 5.311]], "Hf": [[9.07, 3.005, 0.364], [7.318, 2.226, 8.108], [7.81, 4.757, 2.882], [8.97, 10.396, 10.099], [4.801, 7.653, 6.67], [1.018, 4.384, 9.49], [7.773, 4.755, 6.255], [3.703, 6.506, 9.676], [8.996, 6.828, 9.174], [7.202, 1.574, 5.141], [4.042, 3.038, 10.429], [6.418, 8.458, 10.122], [1.579, 1.302, 9.13], [4.742, 3.925, 7.796], [9.474, 8.35, 1.84], [0.345, 9.015, 5.196], [7.258, 7.767, 4.15]], "N": [[5.274, 7.769, 3.536], [5.62, 2.857, 6.195], [6.673, 8.156, 6.09], [6.735, 4.486, 8.104], [2.455, 8.395, 9.873], [1.928, 5.74, 0.058], [0.527, 2.71, 0.065], [8.933, 6.179, 7.17], [7.141, 3.974, 0.823], [7.759, 1.525, 1.583], [2.322, 0.876, 0.738], [4.786, 4.831, 10.05], [3.127, 10.632, 8.37], [2.811, 3.481, 1.534], [8.104, 8.866, 8.791], [3.5, 5.796, 7.797], [5.603, 0.56, 4.495], [2.717, 3.12, 8.946], [8.517, 1.647, 9.548], [9.846, 10.442, 1.416], [0.916, 6.741, 5.63], [0.347, 10.223, 9.605], [3.827, 9.205, 5.82], [4.825, 8.216, 8.643], [3.966, 9.67, 2.482], [0.75, 4.644, 7.205], [8.831, 3.115, 6.861]], "O": [[4.99, 1.795, 1.281], [9.466, 3.723, 2.32], [10.309, 7.738, 3.671], [3.305, 2.446, 4.102], [10.166, 7.421, 0.134], [3.826, 6.136, 5.402], [2.835, 1.091, 5.988], [7.405, 0.5, 6.907], [9.316, 9.234, 6.054], [8.104, 9.338, 3.299], [7.774, 9.122, 0.742], [0.955, 8.704, 1.685], [0.497, 1.954, 7.653], [4.802, 10.066, 10.442], [9.394, 5.437, 4.475], [1.115, 10.591, 4.434], [6.608, 5.632, 4.514], [2.915, 7.136, 1.931], [1.115, 5.486, 3.088], [5.045, 7.543, 0.737], [8.104, 6.72, 2.472], [7.189, 6.571, 10.034], [8.965, 1.133, 4.078], [8.065, 3.408, 4.442], [0.359, 7.215, 8.253], [5.444, 2.343, 9.057], [9.589, 4.776, 9.804], [0.372, 2.772, 5.169], [1.415, 9.389, 6.948], [0.828, 2.098, 2.861], [5.924, 3.309, 2.969], [4.042, 5.089, 2.948]], "Si": [[6.489, 2.523, 1.609], [3.765, 9.397, 9.326], [0.143, 6.209, 4.128], [10.579, 6.189, 6.968], [4.272, 8.058, 2.106], [2.867, 10.244, 6.729], [1.564, 2.332, 1.393], [10.52, 3.13, 6.74]]}}, "run_times": ["melt and quench on the learned potential PET-MAD-S 1.6 (with VASP's single points, to correct its pressure), 6 runs (99 to 101 atoms): 6,909 to 7,823 s each on 4 vCPUs (AMD EPYC).", "r²SCAN+rVV10 relaxation in VASP, 6 runs (99 to 101 atoms): 261 to 834 s each on 16 vCPUs (AMD EPYC, Intel Xeon).", "r²SCAN response to a field in VASP, 4 runs (99 atoms): 802 to 1,262 s each on 16 vCPUs (AMD EPYC, Intel Xeon).", "r²SCAN+rVV10 force constants in VASP, 4 runs (99 atoms): 453 to 677 s each on 16 vCPUs (AMD EPYC, Intel Xeon).", "r²SCAN+rVV10 elastic constants in VASP, 6 runs (99 to 101 atoms): 781 to 1,045 s each on 16 vCPUs (AMD EPYC, Intel Xeon).", "HSE06 levels in VASP, 4 runs (99 atoms): 161 to 222 s each on 16 vCPUs (AMD EPYC, Intel Xeon).", "r²SCAN optical spectrum in VASP, 4 runs (99 atoms): 442 to 803 s each on 16 vCPUs (AMD EPYC, Intel Xeon)."]}